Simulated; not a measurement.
{"formula": "AgBi2VO6", "space_group": "R3", "property": "orbital make-up of the electronic states", "method": {"name": "r²SCAN, with Löwdin's projections of the states", "program": "our DFT code", "known_error": "In our tests on 61 crystals, our DFT code and VASP agreed within 0.05 eV on a centre and 1 point on a share nine times in ten, but another choice of orbitals often changes a share by 10 to 60% of itself, and typically moves a centre by 0.1 eV, or by 0.3 for an early metal's d and 0.7 for a metal's p."}, "notes": ["Our DFT code projects the states on free atoms' orbitals, made orthogonal by Löwdin's method, and our own script averages over energy, so counts and shares are approximate.", "A shell's centre is the mean energy of the middle 80% of its filled states, over all its element's atoms, and its marks are the means around their 10% and 90% points. Its count includes its share of the bonds, so a formally empty shell has one too.", "What a shell has below the lowest energy that is counted, as in the 2s bands of N, O and F, is left out, so its count can be short.", "Energies are from the valence-band top, and states are counted down to −12 eV, or −17 for Bi 6s. A shell may have gaps between its marks, so its centre is a mean and needn't be a level. Weight in a distant band can pull a mark far out, and the centre too.", "The shares of the highest filled and the lowest empty state are means over any states that are degenerate with them. Those within 0.3 eV can differ, since a flatter band nearby can outweigh that state.", "The rest of the states lies in shells that aren't named, such as most elements' outer s, or in no orbital, as between the atoms. Most metals' empty p shells aren't projected on, so their neighbours' counts and shares take in part of that weight.", "These states are calculated without spin–orbit coupling, which would split Bi 6p.", "The remaining notes are on the crystal's structure and ground state.", "r²SCAN puts Cu's and Ag's filled d levels too high, so such a compound's gap is typically 0.8 to 1.5 eV too narrow, and can close.", "With spin–orbit coupling a gap in r²SCAN is usually too narrow, so it needn't be nearer the real one than the gap without."], "caution": "The crystal's structure or ground state is in some doubt; see the notes after the results.", "values": {"filled_shells": {"Ag 4d": {"electrons_per_atom": 9.8, "centre_eV": -1.93, "lower_mark_eV": -3.8, "upper_mark_eV": -0.5}, "Bi 6s": {"electrons_per_atom": 1.7, "centre_eV": -8.61, "lower_mark_eV": -10.5, "upper_mark_eV": -1.3}, "Bi 6p": {"electrons_per_atom": 1.3, "centre_eV": -4.26, "lower_mark_eV": -5.7, "upper_mark_eV": -1.6}, "V 3d": {"electrons_per_atom": 2.9, "centre_eV": -4.03, "lower_mark_eV": -5.5, "upper_mark_eV": -1.6}, "O 2p": {"electrons_per_atom": 4.9, "centre_eV": -3.26, "lower_mark_eV": -5.5, "upper_mark_eV": -1.0}}, "shares_within_0.3_eV_of_the_valence_band_top_percent": {"O 2p": 59, "Ag 4d": 28, "Bi 6s": 7, "V 3d": 2, "Bi 6p": 2, "the rest": 3}, "shares_within_0.3_eV_of_the_conduction_band_bottom_percent": {"V 3d": 65, "O 2p": 16, "Bi 6p": 10, "Ag 4d": 1, "the rest": 7}, "shares_of_the_highest_filled_state_percent": {"O 2p": 61, "Ag 4d": 27, "Bi 6s": 7, "Bi 6p": 1, "V 3d": 1, "the rest": 2}, "shares_of_the_lowest_empty_state_percent": {"V 3d": 64, "Bi 6p": 12, "O 2p": 11, "Ag 4d": 1, "the rest": 12}}, "structure": {"cell": {"a": 5.808, "c": 14.346}, "sites": [["Ag", "3a", 0, 0, 0], ["Bi", "3a", 0, 0, 0.2533], ["Bi", "3a", 0, 0, 0.75], ["V", "3a", 0, 0, 0.4692], ["O", "9b", 0.0064, 0.7453, 0.3638], ["O", "9b", 0.0592, 0.2946, 0.5225]], "relaxed_in": "r²SCAN", "starting_structure": "a calculated one from the Alexandria database"}, "ground_state": {"method": "r²SCAN", "program": "our DFT code", "energy_above_hull_meV_per_atom": 89, "magnetic_order": "none"}, "notes_on_the_results": {"notes": ["The remaining notes are on the crystal's structure and ground state.", "By learned potentials' estimate, a mixture with Bi₃VO₇ (from OQMD, space group P-1), which is large and not calculated here, lies about 6 meV per atom below the lowest calculated mixture of competing phases. That is too little for an estimate to count, so the energy above the hull may be too low. The estimate rests on a structure that a learned potential relaxed, and DFT didn't."]}, "run_times": {"this_property": ["Our DFT code, r²SCAN single point with density of states (10 atoms, 6×6×6 k-mesh, 12×12×12 k-mesh for the density of states): 25 s on 16 vCPUs (AMD EPYC)."]}}